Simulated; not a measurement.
{"series": "Cu(P(CH3)3)(Cp)* → Cu(cyclo[CCHCHCHCH])(P(CH3)3)* + H* (Cp is cyclopentadienyl, C5H5), on the clean faces of conductors", "what_changes": "the face", "about": "These values are gathered from the members' own records, and the series may have further members that aren't given here. A pair of members is compared in the methods that have both. The methods disagree on it if two put it in opposite orders, each by more than any stated margin, and it's otherwise too close to tell if one is within that margin. Signs are counted likewise. A percentage is null where the mean size is within the margin. Agreement between methods doesn't show that they're right.", "quantities": [{"quantity": "the reaction's energy, in eV", "methods_and_checks": ["Plane-wave PAW DFT. rev-vdW-DF2 made the structures and vibrations, from starts that learned potentials proposed, and r²SCAN+rVV10, optB88-vdW and RPBE are single points on those structures. optB88-vdW is close kin to rev-vdW-DF2, so their agreement shows little, and RPBE has no dispersion, so it binds large fragments too weakly. A star marks what is adsorbed. Each fragment is alone in its cell on a clean face, where a film that grows is crowded and rough. Energies are electronic, with no zero-point energy unless they say so. Against 9 binding energies of H, O and small molecules on Ru, Rh and Ir, derived from measurements, the mean absolute error was 0.33 eV (29% of the mean size) in rev-vdW-DF2, 0.49 (43%) in r²SCAN+rVV10, 0.33 (29%) in optB88-vdW and 0.29 (25%) in RPBE. In rev-vdW-DF2, all of them were too strong. RPBE's error is mostly that of NH₃ and two alkanes, which it binds too weakly or not at all. In rev-vdW-DF2, 7 differences between them of over 0.2 eV (0.61 on average) were 25% off, and 100% had the right sign. So rev-vdW-DF2 missed our pass mark (0.2 eV and 25%, with differences under 50% off and 85% right in sign). Trends between faces are barely tested. No measured case had a halogen, a precursor or a large ligand, or was on Mo or a compound. In all 26 whole reactions that were checked against tabulated enthalpies (of metal halides, carbonyls and RuO₄), all four methods put the way from the gaseous precursor to the film too far uphill, by a mean 1.6 to 1.9 eV a molecule (47% to 57% of the mean size). Their spread doesn't show this error, and how it's shared among the steps is unknown."], "members": [{"member": "Cu(111)", "note": "Cu(cyclo[CCHCHCHCH])(P(CH3)3)* has a ring that lies on the slab, and holds its Cu by only one carbon, so it's well on the way to splitting.", "rev-vdW-DF2": 0.07, "r²SCAN+rVV10": -0.09, "optB88-vdW": 0.17, "RPBE": 0.21}, {"member": "η₂-CuAl(001)", "rev-vdW-DF2": -0.45, "r²SCAN+rVV10": -0.4, "optB88-vdW": -0.54, "RPBE": -0.41}, {"member": "θ-CuAl₂(001)", "rev-vdW-DF2": -0.37, "r²SCAN+rVV10": -0.52, "optB88-vdW": -0.36, "RPBE": -0.25}, {"member": "θ-CuAl₂(101)", "rev-vdW-DF2": -0.12, "r²SCAN+rVV10": -0.27, "optB88-vdW": -0.07, "RPBE": -0.18}], "agreement": {"margin": 0.05, "all methods but RPBE": {"on_each_member's_sign": {"agree": 3, "disagree": 1}, "on_each_pair's_order": {"agree": 5, "disagree": 1}}, "all methods": {"on_each_member's_sign": {"agree": 3, "disagree": 1}, "on_each_pair's_order": {"agree": 5, "disagree": 1}}, "r²SCAN+rVV10 against rev-vdW-DF2": {"on_each_member's_sign": {"agree": 3, "disagree": 1}, "on_each_pair's_order": {"agree": 5, "disagree": 1}, "mean_difference": -0.103, "mean_absolute_difference_as_percent_of_the_mean_size": 50.5, "mean_absolute_difference_in_changes_between_members_as_percent_of_their_mean_size": 34.8}, "optB88-vdW against rev-vdW-DF2": {"on_each_member's_sign": {"agree": 4, "disagree": 0}, "on_each_pair's_order": {"agree": 6, "disagree": 0}, "mean_difference": 0.0175, "mean_absolute_difference_as_percent_of_the_mean_size": 24.8, "mean_absolute_difference_in_changes_between_members_as_percent_of_their_mean_size": 33.7}, "RPBE against rev-vdW-DF2": {"on_each_member's_sign": {"agree": 4, "disagree": 0}, "on_each_pair's_order": {"agree": 6, "disagree": 0}, "mean_difference": 0.06, "mean_absolute_difference_as_percent_of_the_mean_size": 35.6, "mean_absolute_difference_in_changes_between_members_as_percent_of_their_mean_size": 37.6}}}, {"quantity": "the barrier, as the rise from the reactants to the highest of them, the top and the products, in eV", "methods_and_checks": ["Plane-wave PAW DFT. rev-vdW-DF2 made the structures and vibrations, from starts that learned potentials proposed, and r²SCAN+rVV10, optB88-vdW and RPBE are single points on those structures. optB88-vdW is close kin to rev-vdW-DF2, so their agreement shows little, and RPBE has no dispersion, so it binds large fragments too weakly. A star marks what is adsorbed. Each fragment is alone in its cell on a clean face, where a film that grows is crowded and rough. Energies are electronic, with no zero-point energy unless they say so. Against 15 barriers of small molecules on Ru, Rh, Ir and NiAl, derived from measurements (three are those of functionals that match molecular beams, one of them RPBE), the mean absolute error was 0.41 eV (46% of the mean size) in rev-vdW-DF2, 0.50 (55%) in r²SCAN+rVV10, 0.35 (39%) in optB88-vdW and 0.16 (18%) in RPBE. On average rev-vdW-DF2 put the 7 from the gas 0.56 eV (77%) too low, the 5 splittings on the surface 0.29 eV (31%) too low and the 3 recombinations 0.28 eV (22%) too high. In rev-vdW-DF2, 29 differences between them of over 0.2 eV (0.87 on average) were 58% off, and 86% had the right sign. So rev-vdW-DF2 missed our pass mark (0.2 eV and 25%, with differences under 50% off and 85% right in sign). RPBE met it. Trends between faces are barely tested. No measured case had a halogen, a precursor or a large ligand, or was on Mo or a silicide. In all 26 whole reactions that were checked against tabulated enthalpies (of metal halides, carbonyls and RuO₄), all four methods put the way from the gaseous precursor to the film too far uphill, by a mean 1.6 to 1.9 eV a molecule (47% to 57% of the mean size). Their spread doesn't show this error, and how it's shared among the steps is unknown."], "members": [{"member": "Cu(111)", "note": "Cu(cyclo[CCHCHCHCH])(P(CH3)3)* has a ring that lies on the slab, and holds its Cu by only one carbon, so it's well on the way to splitting.", "rev-vdW-DF2": 1.31, "r²SCAN+rVV10": 1.28, "optB88-vdW": 1.41, "RPBE": 1.35}, {"member": "η₂-CuAl(001)", "rev-vdW-DF2": 1.1, "r²SCAN+rVV10": 1.16, "optB88-vdW": 1.12, "RPBE": 1.03}, {"member": "θ-CuAl₂(001)", "rev-vdW-DF2": 1.05, "r²SCAN+rVV10": 0.99, "optB88-vdW": 1.09, "RPBE": 0.98}, {"member": "θ-CuAl₂(101)", "rev-vdW-DF2": 1.16, "r²SCAN+rVV10": 1.08, "optB88-vdW": 1.25, "RPBE": 1.18}], "agreement": {"margin": 0.05, "all methods but RPBE": {"on_each_member's_sign": {"agree": 4, "disagree": 0}, "on_each_pair's_order": {"agree": 4, "disagree": 1, "too_close_to_tell": 1}}, "all methods": {"on_each_member's_sign": {"agree": 4, "disagree": 0}, "on_each_pair's_order": {"agree": 4, "disagree": 1, "too_close_to_tell": 1}}, "r²SCAN+rVV10 against rev-vdW-DF2": {"on_each_member's_sign": {"agree": 4, "disagree": 0}, "on_each_pair's_order": {"agree": 4, "disagree": 1, "too_close_to_tell": 1}, "mean_difference": -0.0275, "mean_absolute_difference_as_percent_of_the_mean_size": 5.0, "mean_absolute_difference_in_changes_between_members_as_percent_of_their_mean_size": 53.6}, "optB88-vdW against rev-vdW-DF2": {"on_each_member's_sign": {"agree": 4, "disagree": 0}, "on_each_pair's_order": {"agree": 5, "disagree": 0, "too_close_to_tell": 1}, "mean_difference": 0.0625, "mean_absolute_difference_as_percent_of_the_mean_size": 5.4, "mean_absolute_difference_in_changes_between_members_as_percent_of_their_mean_size": 34.5}, "RPBE against rev-vdW-DF2": {"on_each_member's_sign": {"agree": 4, "disagree": 0}, "on_each_pair's_order": {"agree": 5, "disagree": 0, "too_close_to_tell": 1}, "mean_difference": -0.02, "mean_absolute_difference_as_percent_of_the_mean_size": 4.3, "mean_absolute_difference_in_changes_between_members_as_percent_of_their_mean_size": 50.0}}}]}